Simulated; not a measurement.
{"formula": "BaAl2GeS6", "space_group": "P1", "property": "spin–orbit splittings at the band edges", "method": {"name": "r²SCAN with spin–orbit coupling", "program": "dft", "known_error": "In our tests on 11 semiconductors with no atom heavier than tellurium, r²SCAN's split-off energies were typically 5% under the measured ones (in Carrier and Wei, arXiv:cond-mat/0403409), while its gaps are usually too narrow, and its spin splittings have had only one test against measurement (Sakano et al., arXiv:1205.3005)."}, "notes": ["The bands, and so the gap, were made self-consistent with spin–orbit coupling, with no atom moved.", "Coordinates of k are in the reciprocal axes of the conventional cell.", "The remaining notes are on the crystal's structure and ground state.", "The gap in r²SCAN is typically 20 to 30% too narrow, by our tests."], "values": {"r²SCAN_gap_without_the_coupling_eV": 3.21, "r²SCAN_gap_with_the_coupling_eV": 3.21, "valence_top_at": "near k = (0.29, 0.29, 0.21)", "conduction_bottom_at": "near k = (0.42, 0.44, −0.58)", "valence_spin_splitting_meV": 9, "conduction_spin_splitting_meV": 3}, "structure": {"cell": {"a": 6.237, "b": 6.273, "c": 6.379, "alpha": 99.54, "beta": 102.23, "gamma": 99.3}, "sites": [["Ba", "1a", 0, 0, 0], ["Al", "1a", 0.2039, 0.4771, 0.5888], ["Al", "1a", 0.4669, 0.6142, 0.1742], ["Ge", "1a", 0.6193, 0.1909, 0.4481], ["S", "1a", 0.1377, 0.5661, 0.2599], ["S", "1a", 0.2957, 0.1409, 0.5404], ["S", "1a", 0.4289, 0.7396, 0.8628], ["S", "1a", 0.5686, 0.2819, 0.1229], ["S", "1a", 0.7464, 0.8777, 0.4145], ["S", "1a", 0.8879, 0.4154, 0.7156]], "relaxed_in": "r²SCAN", "starting_structure": "a guess, made by putting other elements into another crystal's structure, and relaxing or resizing it with learned potentials"}, "ground_state": {"method": "r²SCAN", "program": "dft", "energy_above_hull_meV_per_atom": 6, "magnetic_order": "none"}, "notes_on_the_results": {"notes": ["Without the coupling, neither edge is a threefold level that lies clear of the other bands, so no split-off energy is given.", "Spins at the valence edge: the band's two branches lie 8.6 meV apart. The edge is a valley away from the k-points at which time reversal makes them meet, so it has no linear coefficient.", "Spins at the conduction edge: the band's two branches lie 3.0 meV apart. The edge lies 0.166 Å⁻¹ from the zone-boundary point k = (−0.5, 0.5, 0.5), where time reversal makes them meet, and 55 meV lower than the band there. That is more than the splitting, so the edge has been moved by something else, and no linear coefficient describes it."]}, "run_times": {"this_property": ["r²SCAN+SOC single point with band energies (10 atoms, 48 k-points, with a search for the band edges over many further k-points): 49 s on 16 vCPUs (AMD EPYC)."]}}